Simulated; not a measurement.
{"formula": "Sc12MgFe6", "space_group": "Im-3", "property": "electric field gradients and quadrupole couplings", "method": {"name": "r²SCAN", "program": "dft", "known_error": "In our tests on 74 crystals, none a known magnet or with a U, 83 quadrupole couplings lay typically 10% from the measured ones, but small ones can be far off, and in four salts with nearly degenerate d orbitals Fe's Mössbauer splittings were mostly 1.6 to 3 times too large."}, "notes": ["The gradients are for atoms at rest. Vzz is the tensor's principal value of largest size. A coupling is the size of eQVzz/h, for the isotope's tabulated quadrupole moment Q (Stone, IAEA, INDC(NDS)-0833, 2021).", "The gradients are those of the magnetic state, whose order, uneven filling of the orbitals or slight distortion can give a site a gradient or an asymmetry that the structure's symmetry forbids. Where it makes a site's atoms differ, the largest is given. An NQR line leaves out the hyperfine field of that order, which would split it.", "The remaining notes are on the crystal's structure and ground state.", "r²SCAN puts the magnetic metals Cr, Fe and Co too low in energy beside many of their compounds, so one that has been made can seem unstable, most of all where that element is among its competing phases.", "r²SCAN can give a metal moments that are too large, or that the real one lacks, and can choose the wrong order."], "caution": "Some of these results are doubtful; see the notes after them.", "structure": {"cell": {"a": 9.149}, "sites": [["Sc", "24g", 0, 0.1944, 0.2948], ["Mg", "2a", 0, 0, 0], ["Fe", "12e", 0.1173, 0, 0.5]], "relaxed_in": "r²SCAN", "starting_structure": "a calculated one from the Alexandria database"}, "values": {"sites": {"Sc": {"Vzz_1e21_V_per_m2": -2.63, "asymmetry": 0.11, "Vzz_axis": "at 78° to its shortest bond (to Fe)", "isotope": "45Sc", "quadrupole_coupling_size_MHz": 14.0, "highest_NQR_line_MHz": 3.0}, "Mg": {"Vzz_1e21_V_per_m2": 0.0}, "Fe": {"Vzz_1e21_V_per_m2": -4.24, "asymmetry": 0.56}}}, "ground_state": {"method": "r²SCAN", "program": "dft", "energy_above_hull_meV_per_atom": 127, "magnetic_order": "ferromagnetic"}, "notes_on_the_results": {"notes": ["Among the atoms of Sc, Vzz lies along 6 different directions.", "At Fe, a coarser mesh of k-points may change the gradient by up to a quarter, or by 0.04 × 10²¹ V/m² where it is small."]}, "run_times": {"this_property": ["r²SCAN single point with electric field gradients, 2 runs (19 atoms, spin-polarised): 31 s (8×8×8 k-mesh) and 89 s (256 k-points) on 16 vCPUs."]}}